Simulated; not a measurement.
{"property": "capture of carriers at a defect's level", "host": "Hf₀.₅Zr₀.₅O₂ in hafnia's polar orthorhombic form, with Hf and Zr in alternate (001) planes", "formula": "HfZrO4", "space_group": "Pc", "defect": "Ga on a site of Hf next to Mg on a site of Hf", "symbol": "Ga_Hf–Mg_Hf", "level": "(0/-1)", "series": ["Capture at the levels of Ga_Hf–Mg_Hf in Hf₀.₅Zr₀.₅O₂ in hafnia's polar orthorhombic form, with Hf and Zr in alternate (001) planes", "Capture at the (0/-1) level of Ga_Hf in Hf₀.₅Zr₀.₅O₂ in hafnia's polar orthorhombic form, with Hf and Zr in alternate (001) planes, alone and with a neighbouring defect", "Capture at the (0/-1) level of Mg_Hf in Hf₀.₅Zr₀.₅O₂ in hafnia's polar orthorhombic form, with Hf and Zr in alternate (001) planes, alone and with a neighbouring defect"], "method": "Every value is calculated by DFT, and not measured, in our plane-wave PAW DFT code. Each is under its method's name: the screened hybrid HSE06; DD-r²SCAN, which is r²SCAN with a share of 1/ε∞ = 0.205 of unscreened exact exchange; the middle-range hybrid HISS; or plain r²SCAN, whose gap is too narrow. The cell has 144 sites, on r²SCAN's lattice, with one mean-value k-point and smooth cutoffs centred on 510 eV (HSE06 and HISS) and 540 eV (DD-r²SCAN and r²SCAN). Each charge's start came from a search of many sites, shapes and spins in r²SCAN and HSE06, on an earlier build, or from further HSE06 relaxations that bettered it. HSE06 relaxed those starts. To find two states that a downhill path joins, one charge's structure is then given the other charge and relaxed. Each method relaxed both states at those spins, and followed each along the line through the minima, with closed shells kept unpolarised. Lower electronic states were searched for at both minima's structures, and not at the other points. The points take a looser SCF tolerance than the default, which moved a test's energy by under 0.2 meV. Where the carrier leaves its orbital on the defect, the difference of the two curves is extended as a straight line. Levels have Kumagai and Oba's correction (Phys. Rev. B 89, 195205), and count from that method's own band edges. The ions beyond the cell are added, as a second vibration that a point charge displaces, to the relaxation energies, Huang–Rhys factors, light, barriers and cross-sections. Cross-sections follow Alkauskas, Yan and Van de Walle (Phys. Rev. B 90, 075202), on each method's anharmonic curves. All take HSE06's electron–phonon coupling with the bands within 26 meV of the edge, uncorrected for the cell's charge, and a point charge's Sommerfeld factor at HSE06's harmonic mean mass. That analysis is by our own code. There is no spin–orbit coupling, dispersion term, vibrational entropy or narrowing of the gap by vibrations.", "lab_check": {"result": "This kind missed most of the marks that were set before it was compared with measurements. Only its levels passed. The figures are HSE06's, mostly for Si, Ge and GaN, and no gate oxide or silicon nitride was checked.", "levels": "Passed in HSE06 and DD-r²SCAN, and missed in the other two. 55 of 57 were found, and missed by 0.13 eV on average (10% of the gap), and by up to 0.67. DD-r²SCAN's missed by 0.13, HISS's by 0.18 and r²SCAN's by 0.28. Differences within a host missed by 0.14 eV, which is 90% of their mean size, though those over 0.2 eV had the right sign in 93% of pairs. The only three in oxides (Ga₂O₃ and ZnO) were all about 0.4 eV too shallow (34 to 71% of their depth). HSE06's gaps of GaN and AlN are 8% too narrow, and the other hybrids' 5 to 16% too wide. Oxides' gaps may be further off.", "relaxation_energies": "Missed. 20 were too large by 0.17 eV on average (53% of the measured mean), as an offset and not a factor, and the other hybrids' were larger still. In GaN about 0.07 eV of that comes from how the measured ones are defined. Changes within a host were good to 28%, and those over 0.1 eV had the right sign in 96% of pairs. Ten phonon energies were 37% too low, largely as they leave out the ions beyond the cell.", "light": "Missed. All 16 energies were too low, by 0.45 eV on average (17%; DD-r²SCAN's missed by 12% and HISS's by 11%) and by up to 1.3 in ZnO, though changes over 0.2 eV within a host all had the right sign. Ten widths in GaN were within 11% on average, but their order was unreliable.", "cross_sections": "Missed badly. 30 of 44 got a value. The 16 that release under three times their relaxation energy were off by a median factor of 10, and by up to 10⁵. The other 14 were off by a median factor of about 6,000, and by up to 10¹⁰ or more, nearly all too low, as were all 7 at attractive centres.", "barriers": "Missed. The cross-sections' own had a value for only 11, which missed by 0.02 eV on average, or as much as their size. Of the 16 classical barriers on the curves, 8 were under 0.1 eV, and the rest were 0.12 to 2.3 eV. So a high barrier or a small cross-section here doesn't show that the real capture is slow."}, "known_error": "A random sample, of 69 levels of 25 defects, was repeated in HSE06 in a cell about twice as large, at one k-point. In gaps over 2 eV the levels moved by 0.3% of the gap on average, the relaxation energies by 1.5% of their mean and the barriers by 5% of theirs. In narrower gaps those were 1.3%, 7% and 27%, the last mostly in a few cases. Cross-sections typically moved under twofold, but at worst by over 10⁵ (in Ge). By the later, fuller set of those repeats, about one in nine distances between the minima, and one in seven Huang–Rhys factors, moved by 10% or more. Searching 26 crossings in all coordinates changed their barriers by about 20% of their mean, and lowered 5 by over 0.1 eV. In a small cell, VASP's HSE06 repeated 172 sums of the two relaxation energies to 0.3% of their mean in the wider gaps, and to 0.5% in the narrower. In one more it ended in another electronic state, and was 55% higher. A barrier that rests on an extended curve is rough. Searching 61 defects again, with three times the random moves, found a lower state at 7 of their 183 stable charges (4%).", "definitions": "Q is the mass-weighted distance along the straight line from the higher charge's minimum (x = 0) to the lower's (x = 1). A charge's relaxation energy is its energy at the other's structure above its own minimum. Its phonon energy is from the cell's curvature along Q about that minimum, and its Huang–Rhys factor counts the phonons in its relaxation. A barrier on the curves is the least classical energy at which the two states meet, with the carrier at its band's edge. Tunnelling or a crossing off the line can make a real activation energy far lower, and a repulsive centre's field adds to it. Marcus's is (released − λ)²/4λ, for the mean relaxation energy λ, where the two are within twofold. A capture is inverted if it releases more than the final charge's relaxation energy. Light's energies are vertical ones, between the level and that band's edge. They're given where they lie in the gap and both charges keep the carrier on the defect, and don't show that it glows. A width is at half height, for a Gaussian. It takes one vibration along the line for all those in the cell, and so is narrower than they would give wherever soft and stiff ones both take part. A cross-section is for direct capture by many phonons alone, into one final structure, and is the coefficient over √(3kT/m), with the density-of-states mass. It leaves out capture through excited or hydrogen-like states, other vibrations, Auger capture and light, so a real one can be far larger. The carrier is taken to be in its band, though many oxides trap holes by themselves. A host's atom between the sites, with an empty site beside it, has sometimes just swung aside by about 1 Å, with its bonds whole. A small v is a vacancy.", "notes_with_values_in_HSE06_unless_they_name_another_method": ["In this host HSE06 traps a hole with no defect, about 0.35 eV from its band's edge. So a defect binds one only by as much as its level is deeper than that.", "Some of these results are doubtful; see the notes after them."], "band_gap_eV": {"HSE06": 5.62, "DD-r²SCAN": 6.33, "HISS": 6.49, "r²SCAN": 4.47}, "level_above_valence_band_eV": {"HSE06": 0.86, "DD-r²SCAN": 1.22, "HISS": 1.33, "r²SCAN": 0.19}, "distance_between_the_minima_u½Å": {"HSE06": 4.21, "DD-r²SCAN": 4.17, "HISS": 4.16, "r²SCAN": 3.92}, "longest_move_of_an_atom_Å": {"HSE06": 0.54, "DD-r²SCAN": 0.52, "HISS": 0.48, "r²SCAN": 0.52}, "part_of_each_relaxation_energy_from_ions_beyond_the_cell_eV": 0.29, "states": [{"charge": 0, "net_spin_μB": 1, "structure_in_HSE06": "One O lies between the sites, with 1 O at 1.46 Å, 1 Mg at 1.97 Å and 1 Zr at 2.26 Å. One Mg lies 0.45 Å from a 7-fold site of Hf, with 6 O at 1.96 to 2.44 Å. One Ga lies on a 7-fold site of Hf, with 5 O at 1.89 to 2.39 Å. A 3-fold site of O is empty, 1.06 Å from the O, 2.37 Å from the Mg and 2.27 Å from the Ga. Of the host's other atoms, these have drawn together: O–Hf from 3.44 to 2.79 Å.", "relaxation_is_a_rough_one_from_an_extended_curve_in": "HSE06, DD-r²SCAN and r²SCAN", "relaxation_energy_eV": {"HSE06": 1.22, "DD-r²SCAN": 1.35, "HISS": 1.44, "r²SCAN": 1.07}, "phonon_energy_meV": {"HSE06": 27, "DD-r²SCAN": 28, "HISS": 30, "r²SCAN": 24}, "Huang_Rhys_factor": {"HSE06": 37.0, "DD-r²SCAN": 41.0, "HISS": 42.0, "r²SCAN": 37.0}}, {"charge": -1, "net_spin_μB": 0, "structure_in_HSE06": "One O lies between the sites, with 1 O at 1.45 Å, 1 Mg at 1.96 Å and 1 Zr at 2.18 Å. One Mg lies 0.32 Å from a 7-fold site of Hf, with 7 O at 1.96 to 2.39 Å. One Ga lies on a 7-fold site of Hf, with 5 O at 1.89 to 2.36 Å. A 3-fold site of O is empty, 1.04 Å from the O, 2.32 Å from the Mg and 2.28 Å from the Ga.", "relaxation_energy_eV": {"HSE06": 1.78, "DD-r²SCAN": 1.79, "HISS": 1.86, "r²SCAN": 1.51}, "phonon_energy_meV": {"HSE06": 29, "DD-r²SCAN": 29, "HISS": 30, "r²SCAN": 28}, "Huang_Rhys_factor": {"HSE06": 55.0, "DD-r²SCAN": 54.0, "HISS": 56.0, "r²SCAN": 47.0}}], "electron_capture": {"reaction": "Ga_Hf–Mg_Hf(0) + e⁻ → Ga_Hf–Mg_Hf(-1)", "centre": "neutral", "energy_released_eV": {"HSE06": 4.76, "DD-r²SCAN": 5.11, "HISS": 5.16, "r²SCAN": 4.28}, "barrier_rests_on_an_extended_curve_in": "DD-r²SCAN", "Marcus's_barrier_eV": {"HSE06": 1.77, "DD-r²SCAN": 2.0, "HISS": 1.88, "r²SCAN": 1.73}, "emitted_light_eV": {"HSE06": 2.98, "DD-r²SCAN": 3.32, "HISS": 3.31, "r²SCAN": 2.77}, "its_width_at_0_K_eV": {"HSE06": 0.6, "DD-r²SCAN": 0.59, "HISS": 0.59, "r²SCAN": 0.57}, "direct_multiphonon_cross_section_at_300_K_cm²": {"HSE06": "under 1e-24", "DD-r²SCAN": "under 1e-24", "HISS": "under 1e-24", "r²SCAN": "under 1e-24"}, "in_HSE06": {"coupling_eV_per_u½Å": 0.0087, "coupling_taken_at": "Ga_Hf–Mg_Hf(0)", "Sommerfeld_factor_at_300_K": 1.0}}, "hole_capture": {"reaction": "Ga_Hf–Mg_Hf(-1) + h⁺ → Ga_Hf–Mg_Hf(0)", "centre": "attractive", "energy_released_eV": {"HSE06": 0.86, "DD-r²SCAN": 1.22, "HISS": 1.33, "r²SCAN": 0.19}, "barrier_rests_on_an_extended_curve_in": "HSE06, DD-r²SCAN, HISS and r²SCAN", "barrier_on_the_curves_eV": {"HSE06": 0.05, "DD-r²SCAN": 0.0, "HISS": 0.04}, "Marcus's_barrier_eV": {"HSE06": 0.07, "DD-r²SCAN": 0.02, "HISS": 0.02, "r²SCAN": 0.24}, "absorbed_light_that_frees_the_carrier_eV": {"HSE06": 2.64, "DD-r²SCAN": 3.01, "HISS": 3.19, "r²SCAN": 1.7}, "doubts_on_the_cross_section": "A value over 1.7e-14 cm² passes what s-wave scattering allows at 300 K, so it only shows that the capture is very fast.", "direct_multiphonon_cross_section_at_300_K_cm²": {"HSE06": 1.7e-13, "DD-r²SCAN": 6.1e-13, "HISS": 1.4e-13, "r²SCAN": 2.2e-16}, "its_range_among_the_hybrids_in_decades": 0.6, "in_HSE06": {"coupling_eV_per_u½Å": 0.035, "coupling_taken_at": "Ga_Hf–Mg_Hf(0)", "Sommerfeld_factor_at_300_K": 9.0, "coefficient_at_300_K_cm³_per_s": 1.3e-06, "cross_section_cm²": {"150 K": 2.6e-13, "450 K": 1.3e-13}, "its_activation_energy_near_300_K_eV": -0.01}}, "agreement_between_methods": {"the_level_lies": {"in the gap's lower half": "HSE06, DD-r²SCAN, HISS and r²SCAN"}, "the_lower_barrier_on_the_curves_is": {"the hole's": "HSE06, DD-r²SCAN, HISS and r²SCAN"}, "the_electron's_capture_is": {"inverted": "HSE06, DD-r²SCAN, HISS and r²SCAN"}, "the_hole's_capture_is": {"not inverted": "HSE06, DD-r²SCAN, HISS and r²SCAN"}, "range_of_λ_among_the_hybrids_as_percent_of_its_mean": 9}, "atoms_in_HSE06": {"orbital_that_takes_the_carrier": "By Löwdin's projections at x = 0.4 and one k-point, which can make like atoms differ, it has 51% on O12 (mostly p) and 29% on O14 (mostly p), and 7% on the half of the atoms that is furthest from the defect.", "bonds_and_near_distances_that_change_most_Å_from_0_to_-1": ["O12–Mg1 2.912 → 2.186", "O12–Hf1 2.793 → 3.370", "O12–O14 2.22 → 2.74", "O10–Mg1 2.097 → 2.376", "O13–Zr2 2.149 → 2.299", "O8–Mg1 2.026 → 2.171", "O12–Zr2 2.095 → 1.991"], "columns": "atom | place at x = 0, in Å from the defect's middle | move to x = 1, in Å | moments at x = 0 and 1, in μB | Bader charges likewise", "nearest_atoms": ["O1 | 1.03 0.07 -0.39 | -0.02 0.03 -0.12 | 0.01 0.00 | -0.76 -0.75", "Mg1 | 0.81 -1.76 0.29 | 0.09 0.20 0.25 | 0.01 0.00 | 1.76 1.77", "Ga1 | -1.85 1.33 0.48 | -0.01 0.01 0.00 | 0.00 0.00 | 2.01 2.01", "O2 | 2.47 -0.14 -0.48 | -0.02 0.04 -0.06 | 0.00 0.00 | -0.80 -0.80", "O3 | -2.52 -0.23 -0.36 | -0.01 0.02 -0.01 | 0.00 0.00 | -1.37 -1.37", "O4 | -3.09 2.34 1.52 | 0.00 0.01 0.00 | 0.00 0.00 | -1.36 -1.37", "O5 | -0.76 2.33 -0.79 | -0.02 0.01 -0.03 | 0.00 0.00 | -1.38 -1.38", "O7 | -1.09 0.38 2.03 | -0.07 -0.01 0.00 | 0.02 0.00 | -1.35 -1.36", "Zr1 | 0.66 1.35 -2.22 | 0.00 0.01 -0.04 | 0.00 0.00 | 2.74 2.73", "O11 | -0.47 2.85 1.70 | 0.03 -0.05 -0.02 | 0.00 0.00 | -1.36 -1.37", "O12 | 1.43 -0.40 2.79 | 0.04 0.07 -0.54 | 0.61 0.00 | -0.96 -1.37", "Zr2 | 0.50 1.47 2.94 | 0.07 -0.13 -0.09 | 0.01 0.00 | 2.73 2.73", "O13 | -0.72 2.73 4.18 | 0.01 -0.01 -0.01 | 0.00 0.00 | -1.38 -1.39", "O14 | 2.64 -0.29 4.64 | 0.01 -0.02 0.08 | 0.31 0.00 | -1.19 -1.38", "Hf1 | 0.91 -1.32 5.37 | 0.01 0.00 0.05 | 0.00 0.00 | 2.79 2.78"]}, "curves_in_HSE06": {"columns": "x | Q in u½Å | the cell's energy in eV above its own minimum, of Ga_Hf–Mg_Hf(0) | of Ga_Hf–Mg_Hf(-1). Brackets mark a point that the curve leaves out, as one charge's electrons are changing their state there or before it, and a dash one that wasn't obtained.", "points": ["-1.10 | -4.62 | 2.642 | (7.358)", "-0.84 | -3.54 | 1.431 | 5.501", "-0.58 | -2.43 | 0.626 | 3.918", "-0.31 | -1.32 | 0.172 | 2.647", "0.00 | 0.00 | 0.000 | 1.498", "0.20 | 0.84 | 0.059 | 0.952", "0.40 | 1.69 | 0.217 | 0.539", "0.60 | 2.53 | 0.436 | 0.245", "0.80 | 3.37 | 0.663 | 0.064", "1.00 | 4.21 | (0.799) | 0.000", "1.30 | 5.48 | (0.968) | 0.184", "1.52 | 6.42 | – | 0.664", "1.72 | 7.24 | – | 1.467", "1.89 | 7.97 | – | 2.672"]}, "host_crystal": {"primitive_cell_Å": ["0.0000 5.0511 0.0000", "-0.0077 0.0000 5.0781", "5.2654 0.0000 -0.0080"], "supercell_matrix": [[-2, 1, -1], [1, -2, -1], [-1, -2, 1]], "nearest_image_Å": 12.5, "means_over_directions_in_r²SCAN": {"optical_permittivity": 4.88, "static_permittivity": 23.6, "mean_longitudinal_optical_phonon_meV": 83}, "masses_of_one_band_and_valley_in_HSE06": {"electron": {"density_of_states": 1.8, "harmonic_mean": 1.8}, "hole": {"density_of_states": 2.5, "harmonic_mean": 1.7}}}, "notes_on_the_results": {"notes_with_values_in_HSE06_unless_they_name_another_method": ["Ga_Hf–Mg_Hf(0) is never the lowest charge (a negative U), by at least 0.33 eV: +1 and -1 are equal at 1.19 eV from the valence band's edge.", "In HISS the carrier changes its orbital on the defect between the minima. The curves keep to one orbital, so barriers beyond that change are less sure."]}, "run_times": ["HSE06 relaxation and search for lower electronic states in our DFT code, 3 runs (144 atoms): 26 to 40 s each on one H100.", "HSE06 in our DFT code: both charges' relaxations, the points of both curves, and the searches for lower electronic states (144 atoms): 276 s on one H100.", "HSE06 relaxation of the perfect supercell, and band edges in the primitive cell, in our DFT code (144 atoms): 24 s on one H200.", "HSE06 electron–phonon couplings with the band edges in our DFT code (144 atoms): 113 s on one H100.", "DD-r²SCAN in our DFT code: both charges' relaxations, the points of both curves, and the searches for lower electronic states (144 atoms): 295 s on one H100.", "DD-r²SCAN relaxation of the perfect supercell, and band edges in the primitive cell, in our DFT code (144 atoms): 24 s on one H200.", "HISS in our DFT code: both charges' relaxations, the points of both curves, and the searches for lower electronic states (144 atoms): 311 s on one H100.", "HISS relaxation of the perfect supercell, and band edges in the primitive cell, in our DFT code (144 atoms): 34 s on one H200.", "r²SCAN in our DFT code: both charges' relaxations, the points of both curves, and the searches for lower electronic states (144 atoms): 1,451 s on 32 vCPUs (AMD EPYC 9755).", "r²SCAN relaxation of the perfect supercell, and band edges in the primitive cell, in our DFT code (144 atoms): 17 s on 32 vCPUs (AMD EPYC)."]}